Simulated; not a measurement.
{"material": "amorphous SiO₂/largely crystalline HfO₂ with an oxide layer of 75% Ce and 25% V", "family": "dipole layers between amorphous silica and largely crystalline hafnia", "design": {"dopant": "V", "codopant": "Ce", "share": 75}, "added_cations_1e14_per_cm2": {"Ce": 5.44, "V": 1.81}, "method": "Learned potentials made this structure. NEP89 quenched the two films, and PET-MAD relaxed them, and then, with every mass set to 25 u, melted the middle of the stack at 5000 K, held it at 3200 K for 4.5 ps, cooled it to 1400 K in 9 ps and then to 100 K, and relaxed it. r²SCAN at 500 eV (PAW, Γ point, dipole correction) then relaxed it for up to 12 steps, towards 0.12 eV/Å. Atoms tagged 0 stayed where the potentials put them, and those tagged 2 moved as one body. The undoped stacks' and crystalline oxides' values were calculated beforehand in the DFT code, with the same PAW files. A threshold shift is the vacuum step of a blank, which is the same stack with a layer of HfO₂, less this stack's.", "check_against_measurements": "This method missed its check: for six elements, differences between mean shifts were 0.32 V off, where 0.25 was allowed and predicting no change gives 0.44. That supports a large change's direction, and not its size. The other quantities are unchecked. No measured shift was compared for Ce. No measured shift was compared for V.", "limits": "There is no silicon channel, gate metal or fixed charge, and the layer was put at the interface by hand. The potentials have no explicit long-range electrostatics. PET-MAD's energies favour large dipoles more than r²SCAN's do, so it probably exaggerates differences between layers. The slab's free faces can set its gap. The melt's height is fixed by an assumed volume for each oxide, which the added thickness mostly repeats.", "note": "This is one small glass. Its step scatters from glass to glass by 0.6 to 1.2 V, depending on the layer, so only the mean of many is a prediction. A state's shares are as the DFT code divides it among the atoms, and another division would give other shares.", "zero_of_the_shifts": "The blank only adds HfO₂ to HfO₂, which should shift nothing, yet its vacuum step lies 0.26 ± 0.05 V from that of the stack with no layer, for an unknown cause. So the zero of these shifts is unsure by about that much, and those from the blank were mostly more negative than the measured ones.", "threshold_shift_of_all_cells_V": {"mean": -0.461, "standard_error": 0.061, "cells": 122, "mean_from_the_stack_with_no_layer": -0.198}, "r2SCAN": {"vacuum_step_hafnia_less_silica_eV": -0.931, "slab_gap_eV": 1.364, "highest_filled_state_shares": {"O": 0.93, "Si": 0.0, "Hf": 0.05, "Ce": 0.02, "V": 0.01}, "lowest_empty_state_shares": {"O": 0.03, "Si": 0.0, "Hf": 0.0, "Ce": 0.97, "V": 0.0}, "threshold_shift_V": 0.477, "largest_force_left_eV_per_angstrom": 0.094, "dopants": {"Ce": {"effective_coordination_number": 5.29, "oxygen_bond_angstrom": 2.247, "share_of_its_oxygens_on_Si": 0.56, "share_of_its_oxygens_on_Hf": 0.67}, "V": {"effective_coordination_number": 4.3, "oxygen_bond_angstrom": 1.753, "share_of_its_oxygens_on_Si": 0.22, "share_of_its_oxygens_on_Hf": 0.78}}, "Si_O_Si_bridges": 38, "oxygens_on_one_Si": 21, "O_O_bonds": 0}, "structure_from_the_learned_potentials": {"cell_angstrom": [10.5, 10.5, 30.0], "elements": "O O Si Si Si O O O Si O O Si O O Si O Si O Si Si O O O O O Si O Si O O O O Si O Si Si O O Si O O O O Si O O O O O O Si O O Si O O O O O O Si O Si O Si Si O O O Si Si O O O O O O O Hf O O Hf O Hf O Hf Hf O Hf O Hf Hf O O Hf O O O Hf O O O O O O Hf O O Hf O O Hf O O Hf O Hf O Hf O Hf Hf Hf O Hf O Hf O O O Hf O O O O O O O O O Hf O O Hf O O O O O Ce V O Ce O O O V O O O O Ce Ce O Ce O O O Ce", "tags": "1110001110011001101110100001111000000010001001111010111100111110101110002211112111212211122112112221222112211121111121111221221112121211221111121111111111111111111111111", "positions_angstrom": [[5.794, 6.98, 12.615], [10.499, 1.104, 9.74], [8.039, 5.728, 15.551], [5.177, 0.056, 7.06], [10.236, 8.836, 7.445], [8.065, 0.122, 8.759], [4.047, 8.796, 10.041], [1.836, 8.177, 11.182], [5.39, 9.681, 9.974], [1.141, 4.42, 7.839], [4.697, 5.555, 5.879], [5.199, 1.954, 11.14], [8.87, 10.068, 11.182], [2.021, 5.082, 5.474], [1.091, 3.98, 6.273], [5.568, 8.605, 14.853], [5.998, 5.391, 12.23], [6.965, 6.523, 7.022], [9.391, 10.435, 9.713], [4.74, 4.302, 9.564], [1.06, 6.227, 9.671], [5.476, 10.496, 8.622], [8.252, 6.809, 9.477], [4.266, 1.364, 6.66], [8.49, 2.088, 7.03], [3.159, 6.142, 6.005], [2.283, 10.496, 5.689], [4.78, 7.843, 13.637], [6.765, 8.52, 17.086], [1.752, 2.601, 10.673], [5.324, 4.502, 13.332], [9.384, 10.019, 6.649], [2.674, 8.983, 6.203], [4.204, 9.258, 6.78], [2.622, 1.268, 6.673], [8.585, 3.684, 6.686], [8.774, 4.814, 7.866], [2.877, 6.382, 7.592], [1.635, 1.207, 9.829], [6.706, 0.15, 6.453], [2.934, 7.616, 5.321], [1.292, 8.655, 7.034], [2.384, 0.123, 10.845], [8.154, 0.487, 7.18], [1.854, 2.555, 6.094], [10.054, 4.832, 13.093], [3.199, 4.753, 9.541], [4.053, 6.714, 14.62], [4.741, 2.693, 9.771], [9.471, 7.399, 7.253], [4.719, 3.048, 13.821], [7.084, 4.106, 6.095], [7.625, 5.177, 12.232], [0.047, 0.921, 15.047], [5.265, 0.32, 11.138], [5.443, 5.122, 10.761], [10.009, 3.853, 5.84], [5.543, 4.683, 8.242], [9.28, 0.179, 14.39], [10.192, 7.177, 11.951], [1.106, 6.771, 11.194], [6.72, 2.338, 11.45], [3.056, 9.174, 11.261], [2.164, 1.002, 8.232], [8.586, 4.182, 13.15], [2.068, 5.464, 8.655], [4.194, 2.392, 12.327], [3.898, 8.844, 12.668], [7.439, 9.304, 13.262], [8.352, 6.4, 7.885], [6.032, 5.204, 6.769], [10.206, 9.215, 9.026], [9.364, 3.272, 23.035], [1.858, 10.133, 22.416], [6.846, 6.564, 19.254], [4.898, 1.635, 17.712], [2.038, 1.587, 20.987], [10.273, 3.836, 18.709], [3.301, 8.533, 22.864], [0.343, 7.692, 15.94], [9.078, 5.43, 16.786], [7.649, 9.376, 15.397], [9.943, 8.616, 24.679], [5.715, 3.611, 21.516], [1.889, 1.538, 24.341], [3.07, 1.496, 22.678], [6.182, 2.314, 16.418], [4.954, 5.661, 21.747], [3.29, 4.976, 15.475], [4.118, 3.315, 22.83], [8.676, 1.354, 22.83], [0.598, 0.045, 20.756], [4.199, 5.66, 17.198], [6.8, 4.689, 23.575], [5.903, 10.489, 21.836], [2.253, 5.009, 20.76], [9.755, 6.966, 22.794], [7.202, 7.68, 24.606], [5.926, 6.553, 23.654], [2.179, 4.242, 17.023], [9.869, 10.108, 22.539], [1.494, 3.488, 22.541], [1.97, 8.584, 24.494], [6.884, 1.886, 22.032], [4.604, 7.767, 18.676], [0.615, 6.859, 24.254], [1.712, 6.748, 22.556], [9.894, 1.722, 21.186], [5.477, 7.392, 20.564], [3.475, 8.028, 20.887], [1.881, 4.964, 24.564], [3.748, 1.709, 19.278], [3.058, 3.494, 14.034], [2.304, 3.082, 19.079], [2.697, 8.498, 18.879], [3.07, 8.331, 16.63], [8.709, 5.176, 22.796], [8.884, 2.666, 12.745], [0.75, 3.22, 20.505], [4.738, 3.82, 19.728], [0.738, 6.574, 20.562], [3.012, 5.109, 22.855], [0.501, 3.321, 24.235], [1.776, 8.034, 14.038], [8.371, 8.476, 23.201], [9.885, 1.356, 24.523], [5.111, 7.416, 16.619], [10.098, 4.912, 21.124], [1.082, 9.466, 17.74], [7.368, 10.27, 23.199], [3.152, 4.88, 18.808], [9.905, 5.147, 24.576], [3.106, 10.363, 19.288], [5.386, 8.324, 22.417], [7.41, 6.944, 22.13], [0.554, 2.338, 14.446], [3.931, 6.7, 23.916], [4.297, 10.457, 23.102], [4.71, 1.486, 21.034], [8.733, 6.881, 14.586], [0.228, 6.623, 14.002], [5.934, 1.984, 14.159], [0.59, 1.192, 18.974], [0.677, 10.206, 24.129], [9.518, 6.852, 19.422], [1.264, 5.229, 14.957], [1.892, 6.543, 18.853], [9.439, 10.02, 19.45], [6.598, 8.707, 10.286], [8.23, 4.802, 19.028], [1.636, 8.668, 15.599], [8.058, 4.289, 14.708], [7.638, 0.895, 12.798], [1.285, 10.366, 15.194], [7.386, 3.349, 17.637], [7.056, 0.592, 15.895], [10.309, 0.041, 17.915], [7.524, 4.346, 21.018], [6.572, 6.117, 16.001], [4.782, 3.539, 15.547], [1.764, 5.714, 12.231], [8.129, 8.358, 18.778], [1.424, 3.483, 12.606], [9.08, 9.535, 16.978], [8.086, 7.832, 11.368], [6.542, 9.245, 20.357], [10.198, 1.412, 16.602], [1.031, 8.592, 20.331], [0.154, 3.776, 16.579]]}, "structure_after_r2SCAN": {"cell_angstrom": [10.5, 10.5, 30.0], "elements": "O O Si Si Si O O O Si O O Si O O Si O Si O Si Si O O O O O Si O Si O O O O Si O Si Si O O Si O O O O Si O O O O O O Si O O Si O O O O O O Si O Si O Si Si O O O Si Si O O O O O O O Hf O O Hf O Hf O Hf Hf O Hf O Hf Hf O O Hf O O O Hf O O O O O O Hf O O Hf O O Hf O O Hf O Hf O Hf O Hf Hf Hf O Hf O Hf O O O Hf O O O O O O O O O Hf O O Hf O O O O O Ce V O Ce O O O V O O O O Ce Ce O Ce O O O Ce", "tags": "1110001110011001101110100001111000000010001001111010111100111110101110002211112111212211122112112221222112211121111121111221221112121211221111121111111111111111111111111", "positions_angstrom": [[5.763, 6.875, 12.554], [10.486, 1.087, 9.757], [8.005, 5.549, 15.434], [5.177, 0.056, 7.06], [10.236, 8.836, 7.445], [8.065, 0.122, 8.759], [3.997, 8.768, 9.979], [1.804, 8.158, 11.168], [5.362, 9.626, 9.937], [1.141, 4.42, 7.839], [4.697, 5.555, 5.879], [5.189, 1.888, 11.063], [8.836, 10.022, 11.166], [2.021, 5.082, 5.474], [1.091, 3.98, 6.273], [5.54, 8.465, 14.78], [5.966, 5.28, 12.2], [6.965, 6.523, 7.022], [9.377, 10.416, 9.713], [4.714, 4.236, 9.522], [1.048, 6.229, 9.648], [5.476, 10.496, 8.622], [8.25, 6.776, 9.473], [4.266, 1.364, 6.66], [8.49, 2.088, 7.03], [3.159, 6.142, 6.005], [2.283, 10.496, 5.689], [4.738, 7.728, 13.562], [6.759, 8.329, 16.965], [1.756, 2.587, 10.601], [5.3, 4.402, 13.322], [9.384, 10.019, 6.649], [2.674, 8.983, 6.203], [4.204, 9.258, 6.78], [2.622, 1.268, 6.673], [8.585, 3.684, 6.686], [8.774, 4.814, 7.866], [2.877, 6.382, 7.592], [1.622, 1.171, 9.801], [6.706, 0.15, 6.453], [2.934, 7.616, 5.321], [1.292, 8.655, 7.034], [2.358, 0.102, 10.837], [8.154, 0.487, 7.18], [1.854, 2.555, 6.094], [10.025, 4.748, 12.984], [3.18, 4.705, 9.518], [4.008, 6.58, 14.515], [4.732, 2.62, 9.688], [9.471, 7.399, 7.253], [4.671, 2.929, 13.738], [7.084, 4.106, 6.095], [7.59, 5.068, 12.155], [0.047, 0.746, 14.93], [5.229, 0.252, 11.116], [5.389, 5.015, 10.751], [10.009, 3.853, 5.84], [5.543, 4.683, 8.242], [9.315, -0.023, 14.243], [10.174, 7.139, 11.942], [1.078, 6.752, 11.173], [6.704, 2.266, 11.397], [3.033, 9.14, 11.224], [2.164, 1.002, 8.232], [8.575, 4.056, 13.013], [2.068, 5.464, 8.655], [4.159, 2.342, 12.222], [3.888, 8.768, 12.612], [7.417, 9.127, 13.153], [8.352, 6.4, 7.885], [6.032, 5.204, 6.769], [10.206, 9.215, 9.026], [9.346, 2.951, 22.869], [1.841, 9.812, 22.25], [6.835, 6.306, 19.067], [4.873, 1.3, 17.549], [2.033, 1.296, 20.821], [10.245, 3.574, 18.524], [3.283, 8.212, 22.698], [0.292, 7.542, 15.828], [9.055, 5.235, 16.654], [7.638, 9.163, 15.266], [9.925, 8.296, 24.513], [5.694, 3.275, 21.362], [1.871, 1.217, 24.175], [3.052, 1.175, 22.512], [6.123, 2.07, 16.275], [4.94, 5.348, 21.58], [3.257, 4.834, 15.374], [4.1, 2.994, 22.665], [8.658, 1.033, 22.664], [0.598, -0.259, 20.6], [4.167, 5.462, 17.087], [6.782, 4.368, 23.409], [5.888, 10.168, 21.687], [2.232, 4.692, 20.591], [9.737, 6.646, 22.628], [7.184, 7.358, 24.44], [5.908, 6.232, 23.488], [2.148, 4.019, 16.874], [9.852, 9.787, 22.374], [1.476, 3.168, 22.375], [1.952, 8.263, 24.329], [6.858, 1.567, 21.884], [4.597, 7.547, 18.545], [0.598, 6.538, 24.088], [1.695, 6.427, 22.39], [9.89, 1.408, 21.039], [5.472, 7.091, 20.405], [3.447, 7.708, 20.732], [1.864, 4.643, 24.398], [3.714, 1.401, 19.118], [3.005, 3.371, 13.939], [2.291, 2.784, 18.89], [2.654, 8.206, 18.753], [3.038, 8.129, 16.535], [8.691, 4.855, 22.63], [8.919, 2.554, 12.592], [0.726, 2.895, 20.318], [4.727, 3.508, 19.564], [0.722, 6.253, 20.412], [2.995, 4.788, 22.689], [0.483, 3.0, 24.069], [1.767, 7.901, 13.973], [8.354, 8.155, 23.035], [9.867, 1.035, 24.357], [5.1, 7.227, 16.525], [10.075, 4.592, 20.952], [1.049, 9.253, 17.6], [7.351, 9.948, 23.033], [3.146, 4.583, 18.673], [9.888, 4.826, 24.41], [3.01, 10.074, 19.179], [5.368, 8.003, 22.251], [7.392, 6.629, 21.954], [0.517, 2.186, 14.339], [3.913, 6.379, 23.75], [4.279, 10.136, 22.936], [4.699, 1.16, 20.86], [8.673, 6.747, 14.506], [0.205, 6.52, 13.948], [5.874, 1.838, 14.029], [0.544, 0.986, 18.846], [0.659, 9.885, 23.963], [9.49, 6.54, 19.266], [1.224, 5.08, 14.853], [1.87, 6.248, 18.704], [9.427, 9.756, 19.31], [6.571, 8.655, 10.222], [8.189, 4.525, 18.883], [1.613, 8.533, 15.534], [8.055, 4.126, 14.572], [7.615, 0.804, 12.75], [1.328, 10.241, 15.094], [7.366, 3.091, 17.435], [7.066, 0.411, 15.659], [10.273, -0.173, 17.794], [7.496, 4.017, 20.844], [6.538, 5.913, 15.898], [4.713, 3.338, 15.471], [1.735, 5.658, 12.179], [8.15, 8.085, 18.62], [1.375, 3.415, 12.516], [9.057, 9.345, 16.832], [8.028, 7.772, 11.374], [6.566, 8.932, 20.212], [10.161, 1.214, 16.477], [0.976, 8.274, 20.174], [0.133, 3.582, 16.426]]}, "run_times": ["melt and quench of 2 cells with the learned potential PET-MAD, 64 runs (169 atoms): 2,076 to 7,426 s each on 4 vCPUs (AMD EPYC, Intel Xeon).", "r²SCAN relaxation, 126 runs (169 atoms): 527 to 4,284 s each on 16 vCPUs (AMD EPYC, Intel Xeon).", "HSE06 single point, 4 runs (169 atoms): 1,064 to 1,341 s each on 16 vCPUs (AMD EPYC, Intel Xeon).", "r²SCAN relaxation, with no result as it passed its time limit: 21,604 s on 16 vCPUs (Intel Xeon)."]}